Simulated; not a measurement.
{"material": "amorphous Si₆₂B₂₆Mg₁₂ oxynitride with 59% N", "family": "silicate glasses and oxynitrides", "design": {"base": "Si", "second": "B", "second_percent": 26, "third": "Mg", "third_percent": 12, "fourth": null, "fourth_percent": 0, "nitrogen": 59}, "nominal_atomic_percent": {"B": 11.06, "Mg": 5.1, "N": 33.91, "O": 23.56, "Si": 26.37}, "method": "One cell of this glass, which learned potentials quenched from the melt and DFT then relaxed. One cell's values scatter about the glass's. Springs kept the hot anions from pairing. So fast a quench leaves more disorder than a real glass has, and the composition may really crystallise or unmix. VASP then calculated the cells in r²SCAN+rVV10 at one k-point, without spin. A cell counts as relaxed if no force is over 0.15 eV/Å. A learned potential proposes how the ions follow a strain or a field, and directions in which it slides are pinned. That can leave one cell's modulus a fifth too high. The moduli are Voigt's averages, an upper bound. Neighbours are counted within 1.32 times the cation's usual distance to its three nearest anions, and their means are over the cations. The mean bond length averages each kind of bond's median. The formation energy is from the elements' crystals and molecules, whose runs had their own cutoff and k-meshes, with no correction. The electrons' responses are plain r²SCAN's. The spectrum is of independent electrons on a finer mesh, with the empty bands raised by HSE06's shift. Tauc's line is fitted where α is 30,000 to 200,000 per cm, and no gap is given where it ends well below the cells' lowest transitions. The index is at 633 nm, from ε∞ in a finite field, with that spectrum's dispersion.", "check_against_measurements": {"summary": "Against measurements on dense films and bulk glasses of oxides and oxynitrides, this method's mean error, and its root-mean-square error in a change, were: density 1% low and 5% (45 cases); Young's modulus 18% low and 21% (29 cases); index 1% high and 3% (34 cases); dielectric constant κ 3% low and 37% (76 cases); Tauc gap 13% low and 23% (31 cases, and 1 with no value). Over amorphous materials of all sorts, they were 1% high and 2% for 50 bond lengths, and 1% high and 13% for 53 coordination numbers. No formation energy or thermal conductivity was compared.", "properties": {"density": {"bar": "met", "least_change_taken_as_resolved": "12%"}, "Young's modulus": {"bar": "missed, with an error in a change of 21% (23% among films), against a bar of 11% and 64% for predicting no change", "least_change_taken_as_resolved": "26%"}, "refractive index": {"bar": "missed, with an error in a change of 4.1% among films, against a bar of 3.5% and 19% for predicting no change", "least_change_taken_as_resolved": "7%"}, "dielectric constant κ": {"bar": "missed, with an error in a change of 37% (45% among films), against a bar of 15% and 90% for predicting no change", "least_change_taken_as_resolved": "45%"}, "Tauc gap": {"bar": "missed, with an error in a change of 23%, against a bar of 9% and 39% for predicting no change", "least_change_taken_as_resolved": "26%"}, "mean bond length": {"bar": "missed, with an error in a change of 2.7% among films, against a bar of 2% and 22% for predicting no change", "least_change_taken_as_resolved": "4%"}, "mean coordination number": {"bar": "missed, with an error in a change of 13% (15% among films), against a bar of 10% and 69% for predicting no change", "least_change_taken_as_resolved": "17%"}}}, "atoms_in_the_cell": {"B": 11, "Mg": 5, "N": 33, "O": 22, "Si": 25}, "density_g_per_cm3": 2.682, "youngs_modulus_gpa": 159.866, "mean_coordination": 3.78, "mean_bond_length_angstrom": 1.691, "formation_energy_ev_per_atom": -1.728, "static_dielectric_constant": 6.912, "refractive_index": 1.807, "tauc_gap_ev": 5.152, "bulk_modulus_gpa": 118.112, "shear_modulus_gpa": 62.721, "electronic_dielectric_constant": 3.191, "hse06_gap_between_levels_at_gamma_ev": 4.684, "failures": [], "structure_from_the_learned_potential": {"cubic_cell_side_angstrom": 10.284, "positions_angstrom": {"B": [[2.657, 7.005, 9.387], [9.9, 8.232, 8.376], [8.86, 2.617, 1.023], [2.316, 0.616, 1.195], [0.163, 4.217, 6.928], [9.983, 5.299, 4.463], [2.033, 5.276, 3.362], [3.415, 9.305, 9.708], [6.093, 5.384, 0.899], [3.645, 4.347, 4.904], [0.923, 6.264, 7.971]], "Mg": [[5.521, 3.616, 6.714], [5.545, 5.635, 3.296], [8.313, 5.82, 6.731], [2.862, 8.185, 1.597], [7.728, 3.213, 8.45]], "N": [[9.858, 8.467, 4.829], [3.149, 9.73, 8.35], [8.773, 5.199, 3.591], [7.495, 1.6, 7.059], [5.54, 3.949, 1.066], [3.509, 10.254, 0.65], [9.909, 4.858, 5.785], [3.452, 7.944, 10.058], [3.346, 8.038, 5.64], [2.153, 7.106, 8.024], [9.934, 2.592, 2.024], [6.821, 6.122, 1.844], [3.27, 0.485, 4.552], [8.637, 10.159, 0.072], [8.7, 0.113, 2.952], [1.422, 9.572, 6.652], [0.897, 5.975, 3.899], [3.412, 5.48, 3.88], [7.654, 2.067, 1.829], [8.599, 2.564, 4.622], [4.078, 4.95, 6.114], [3.572, 2.921, 4.648], [8.867, 2.681, 9.948], [1.181, 3.299, 10.163], [1.909, 8.474, 3.26], [1.122, 4.833, 7.876], [9.877, 6.802, 8.216], [9.844, 2.969, 7.382], [6.383, 9.766, 0.997], [9.385, 7.657, 2.531], [2.364, 1.779, 2.085], [0.6, 0.943, 8.844], [5.049, 1.462, 2.54]], "O": [[0.31, 8.642, 9.477], [5.976, 9.566, 5.972], [7.186, 8.508, 3.986], [7.733, 7.747, 9.541], [2.399, 1.796, 6.968], [9.755, 0.683, 5.722], [1.861, 4.314, 2.395], [6.396, 3.757, 3.508], [9.132, 5.851, 0.609], [2.167, 5.914, 10.118], [7.928, 5.168, 8.571], [5.85, 3.367, 8.598], [6.36, 9.934, 8.528], [7.081, 4.464, 5.845], [4.949, 1.507, 6.657], [5.543, 5.752, 9.956], [9.288, 9.096, 7.515], [1.064, 0.072, 0.97], [5.441, 6.967, 4.773], [7.379, 7.403, 6.482], [3.543, 3.989, 9.181], [4.363, 9.061, 2.886]], "Si": [[8.615, 6.325, 9.415], [3.518, 1.755, 3.353], [8.495, 6.208, 2.123], [6.27, 0.469, 7.072], [0.526, 7.615, 3.632], [6.095, 2.794, 2.172], [1.255, 3.032, 1.6], [7.812, 0.3, 1.487], [8.89, 1.946, 6.248], [0.003, 2.544, 9.07], [0.025, 10.135, 10.021], [1.866, 0.493, 7.8], [8.934, 1.79, 3.183], [7.788, 4.061, 4.458], [6.519, 8.119, 5.415], [7.226, 9.285, 9.742], [3.534, 1.604, 5.822], [8.708, 8.81, 3.6], [2.615, 8.487, 7.153], [2.02, 4.485, 9.32], [3.954, 6.453, 5.32], [5.05, 4.19, 9.686], [3.17, 9.096, 4.18], [4.907, 10.191, 1.734], [10.123, 9.468, 6.144]]}}, "structure_relaxed_by_dft": {"cubic_cell_side_angstrom": 10.284, "positions_angstrom": {"B": [[2.663, 7.002, 9.39], [9.895, 8.23, 8.365], [8.86, 2.629, 1.022], [2.294, 0.588, 1.22], [0.156, 4.217, 6.926], [9.979, 5.312, 4.455], [2.042, 5.281, 3.349], [3.419, 9.291, 9.733], [6.084, 5.416, 0.884], [3.65, 4.349, 4.904], [0.915, 6.268, 7.975]], "Mg": [[5.512, 3.634, 6.724], [5.559, 5.633, 3.301], [8.288, 5.817, 6.74], [3.058, 8.043, 1.658], [7.726, 3.2, 8.445]], "N": [[9.902, 8.476, 4.803], [3.142, 9.724, 8.376], [8.754, 5.232, 3.591], [7.499, 1.587, 7.06], [5.543, 3.962, 1.065], [3.495, 10.232, 0.678], [9.887, 4.861, 5.777], [3.477, 7.926, 10.061], [3.353, 8.043, 5.651], [2.136, 7.117, 8.03], [9.924, 2.611, 2.032], [6.797, 6.165, 1.831], [3.267, 0.491, 4.556], [8.625, 10.152, 0.069], [8.696, 0.116, 2.946], [1.442, 9.59, 6.642], [0.91, 5.974, 3.898], [3.431, 5.501, 3.859], [7.643, 2.068, 1.828], [8.587, 2.572, 4.627], [4.073, 4.961, 6.114], [3.557, 2.927, 4.655], [8.861, 2.674, 9.946], [1.179, 3.291, 10.172], [1.966, 8.444, 3.231], [1.107, 4.836, 7.882], [9.868, 6.799, 8.217], [9.841, 2.962, 7.377], [6.372, 9.769, 0.989], [9.397, 7.665, 2.513], [2.341, 1.76, 2.103], [0.599, 0.938, 8.848], [5.039, 1.478, 2.536]], "O": [[0.294, 8.643, 9.473], [5.968, 9.573, 5.962], [7.216, 8.505, 3.995], [7.721, 7.742, 9.532], [2.399, 1.804, 6.985], [9.749, 0.683, 5.693], [1.879, 4.289, 2.412], [6.398, 3.766, 3.506], [9.105, 5.839, 0.606], [2.16, 5.909, 10.121], [7.926, 5.154, 8.567], [5.849, 3.355, 8.601], [6.346, 9.927, 8.524], [7.07, 4.469, 5.853], [4.945, 1.51, 6.664], [5.534, 5.755, 9.928], [9.308, 9.096, 7.484], [1.025, 0.091, 0.986], [5.45, 6.976, 4.77], [7.375, 7.411, 6.492], [3.537, 3.98, 9.182], [4.414, 9.071, 2.916]], "Si": [[8.605, 6.322, 9.408], [3.507, 1.764, 3.355], [8.476, 6.231, 2.116], [6.266, 0.47, 7.07], [0.556, 7.619, 3.595], [6.089, 2.802, 2.173], [1.25, 3.022, 1.606], [7.803, 0.302, 1.484], [8.89, 1.942, 6.243], [10.282, 2.537, 9.07], [0.015, 10.131, 10.028], [1.87, 0.493, 7.816], [8.923, 1.795, 3.185], [7.798, 4.079, 4.469], [6.525, 8.127, 5.414], [7.216, 9.281, 9.742], [3.526, 1.607, 5.829], [8.734, 8.814, 3.591], [2.619, 8.494, 7.165], [2.012, 4.479, 9.322], [3.957, 6.465, 5.318], [5.045, 4.181, 9.689], [3.185, 9.101, 4.187], [4.902, 10.203, 1.739], [10.149, 9.477, 6.123]]}}, "run_times": ["melt and quench on the learned potential PET-MAD-S 1.6 (with VASP's single points, to correct its pressure), 6 runs (96 to 101 atoms): 4,671 to 5,143 s each on 4 vCPUs (AMD EPYC).", "r²SCAN+rVV10 relaxation in VASP, 6 runs (96 to 101 atoms): 159 to 452 s each on 16 vCPUs (AMD EPYC).", "r²SCAN response to a field in VASP, 4 runs (96 to 101 atoms): 905 to 2,482 s each on 16 vCPUs (AMD EPYC).", "r²SCAN+rVV10 force constants in VASP, 4 runs (96 to 101 atoms): 343 to 544 s each on 16 vCPUs (AMD EPYC).", "r²SCAN+rVV10 elastic constants in VASP, 6 runs (96 to 101 atoms): 738 to 2,128 s each on 16 vCPUs (AMD EPYC).", "HSE06 levels in VASP, 4 runs (96 to 101 atoms): 66 to 143 s each on 16 vCPUs (AMD EPYC).", "r²SCAN optical spectrum in VASP, 4 runs (96 to 101 atoms): 447 to 1,012 s each on 16 vCPUs (AMD EPYC)."]}